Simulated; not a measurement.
{"fragment": "TaCl5", "formula": "TaCl5", "covered_by": "C2H5*, 7 in the cell, or 5.0 a nm²", "face": "Al₃Ta(110)", "about": "Part of a network of reactions for the thermal atomic layer deposition of Al3Ta on itself. The slab was cut from the crystal at rev-vdW-DF2's lattice (a = 3.846, c = 8.550 Å), and is 8.1 Å thick, with its lowest 57% of atoms held and Al outermost. In rev-vdW-DF2 it had the lowest surface energy of 23 endings of 9 low-index faces that aren't polar, each in its smallest cell, at chemical potentials midway between those of the film's equilibria with its two neighbouring solids. In rev-vdW-DF2's tests of this slab with Cl, CO and an adatom, a finer k-mesh than the energies' moved an energy of adsorption by up to 0.01 eV (0.7%), a wider cell (where the site was the same) by 0.01 eV (0.6%), and more held layers by 0.04 eV (2.3%), where the percentages are of those energies' mean size.", "method": "Plane-wave PAW DFT in our DFT code. rev-vdW-DF2 made the structures and vibrations, from starts that learned potentials proposed, and r²SCAN+rVV10, optB88-vdW and RPBE are single points on those structures. optB88-vdW is close kin to rev-vdW-DF2, so their agreement shows little. RPBE has no dispersion, so it binds large fragments too weakly, to the slab and to each other. A star marks what is adsorbed. Energies are electronic, with no zero-point energy unless they say so. PET-MAD ran with D3 dispersion. The slab is Al66Ta18, with its lowest 48 atoms held, in a cell of 1.40 nm² by 30 Å, with a dipole correction. Its k-mesh is 2×2 shifted for structures and 3×3 for energies, which are extrapolated from a Gaussian smearing of 0.2 eV. Each energy had a search for lower electronic states. rev-vdW-DF2's also tested for a magnet, and the other methods have spin only where it found one. In a bond or a structure the slab's atoms are marked (s) and the layer's (l), and z is from the slab's highest atom under the layer alone. Atoms count as bonded within 1.22 times the sum of their covalent radii plus 0.1 Å, and hollows of different stacking aren't told apart. Wavenumbers are with the slab held still, so by the reduced mass the stretch of a bond to one of its atoms is too low, by up to about half where that atom is much the lighter. The layer is held still too, so the stretch of a heavy atom's bond to one of its light atoms can be several times too low. The layer's copies are spectators, and whatever the equation names is added to them. Every structure has that same count, which stay whole on the slab but are arranged anew, and its energy is taken against the layer alone, as its own search arranged it, which needn't be the lowest way. What is added can squeeze the spectators into the rest of a small cell, which can cost more than on a wide face at this coverage. Only a metal atom that is added, bare or in a complex, may bond to spectators, and not if one of its ligands is their like. Any other bond to one counts as another species, and so as another step. Whether such a layer would form, or last at a process's temperature, isn't tested here.", "the_layer_alone_in_rev-vdW-DF2": {"copies_by_their_bonds": {"C to 1 Al": 7}}, "known_errors": ["Against 9 binding energies of H, O and small molecules on Ru, Rh and Ir, derived from measurements, the mean absolute error was 0.33 eV (29% of the mean size) in rev-vdW-DF2, 0.49 (43%) in r²SCAN+rVV10, 0.33 (29%) in optB88-vdW and 0.29 (25%) in RPBE. In rev-vdW-DF2, all of them were too strong. RPBE's error is mostly that of NH₃ and two alkanes, which it binds too weakly or not at all. In rev-vdW-DF2, 7 differences between them of over 0.2 eV (0.61 on average) were 25% off, and 100% had the right sign. So rev-vdW-DF2 missed our pass mark (0.2 eV and 25%, with differences under 50% off and 85% right in sign). Trends between faces are barely tested. No measured case had a halogen, a precursor or a large ligand, or was on Mo or a compound.", "In all 26 whole reactions that were checked against tabulated enthalpies (of metal halides, carbonyls and RuO₄), all four methods put the way from the gaseous precursor to the film too far uphill, by a mean 1.6 to 1.9 eV a molecule (47% to 57% of the mean size). Their spread doesn't show this error, and how it's shared among the steps is unknown.", "That check is of clean faces. Among spectators only two values were checked, water's binding among O on Ru and CO's barrier to burning among O on Rh (with 0.44 of a layer, against the measured 0.5), and the mean absolute error was 0.18 eV (20% of the mean size) in rev-vdW-DF2, 0.33 (37%) in r²SCAN+rVV10, 0.18 (21%) in optB88-vdW and 0.27 (30%) in RPBE. These are too few for a pass.", "A lower arrangement may exist. A fragment that is no step's reactant has seldom had such a start.", "Of 161 random states and tops on covered faces, a search twice as long from another seed found one lower by over 0.1 eV for 29 (18%), by 1.12 eV at most, and only a higher one for 25. It found one for 1 of the 2 that had none.", "In 14 random cases with no spin in the narrower cells, VASP's r²SCAN+rVV10 gave the saddles' heights over their two ends within 0.008 eV of this program's on average (1.0% of their mean size), and 0.04 eV at worst."], "search": "The learned potential PET-MAD relaxed 56 starts, and then 96 changes to the lowest. The starts brought the free molecule down onto the layer or into a hole in it, or took its poses from the clean face, so a lower form may lie behind a barrier. Some were set aside, as one of the slab's atoms left its site (12 starts); it broke up (1 start). Another learned potential relaxed the lowest again. DFT relaxed 4 of the proposed structures.", "reaction": "TaCl5(g) → TaCl5*", "its_energy_eV": {"covered": {"rev-vdW-DF2": -0.42, "r²SCAN+rVV10": -0.46, "optB88-vdW": -0.59, "RPBE": 0.3, "range": "0.89 eV, 201% of their mean size (0.17 eV without RPBE)", "signs": "differ, but only by RPBE's"}, "clean": {"rev-vdW-DF2": -2.3, "r²SCAN+rVV10": -2.57, "optB88-vdW": -2.33, "RPBE": -0.93}}, "rise_from_the_clean_face_eV": {"rev-vdW-DF2": 1.88, "r²SCAN+rVV10": 2.11, "optB88-vdW": 1.74, "RPBE": 1.23, "range": "0.88 eV, 51% of their mean size (0.37 eV without RPBE)", "signs": "agree"}, "in_rev-vdW-DF2": {"bonded": "it lies clear of the slab", "bonded_on_the_clean_face": "Ta to 4 Al and 1 Ta; Cl to 1 Al (×4)", "bonds_to_the_slab_Å": "none, and the nearest contact is 5.31 Å", "own_bonds_Å": {"Ta1–Cl2": 2.29, "Ta1–Cl3": 2.33, "Ta1–Cl4": 2.29, "Ta1–Cl5": 2.33, "Ta1–Cl6": 2.27}, "bader_charge_e": -0.07, "bader_charges_e": {"Ta1": 2.4, "Cl2": -0.49, "Cl3": -0.52, "Cl4": -0.48, "Cl5": -0.52, "Cl6": -0.46}, "work_function_eV": {"the_layer_alone": 4.51, "with_it": 4.71}, "wavenumbers_cm-1": "12 13 23 27 31 39 60 83 131 138 157 170 188 318 348 376 381 399", "to_the_nearest_spectators_Å": ["Cl2–H(l) 2.93", "Cl2–H(l) 2.97", "Cl2–H(l) 3.02"], "structure_Å": "Ta1 0.00 0.00 6.08; Cl2 -1.80 -0.75 4.87; Cl3 1.19 -1.88 5.37; Cl4 1.71 1.32 5.33; Cl5 -1.22 1.93 6.57; Cl6 0.09 -0.63 8.25; H(l) -2.87 -0.35 2.17; H(l) -1.02 0.52 2.30; H(l) -1.26 -3.50 3.75"}, "notes": ["TaCl5* is bound differently on the clean face (Ta to 4 Al and 1 Ta; Cl to 1 Al (×4)), so the two faces' values are of unlike states."], "run_times": ["a search for a fragment's layers with the learned potential PET-MAD (210 atoms): 9,324 s on 16 vCPUs (AMD EPYC).", "anneals by molecular dynamics, and relaxations with a learned potential, and not DFT (133 atoms): 137 s on one shared H100.", "relaxations with a learned potential, and not DFT, 2 runs (133 to 139 atoms): 1 to 3 s each on one shared H100.", "rev-vdW-DF2 relaxation of a slab in our DFT code, 8 runs (133 to 139 atoms): 172 to 1,279 s each on 16 vCPUs (AMD EPYC, Intel Xeon).", "rev-vdW-DF2 single point on a slab in our DFT code, with a search for lower electronic states, 4 runs (133 to 139 atoms): 73 to 488 s each on 16 vCPUs (AMD EPYC, Intel Xeon).", "a search for a fragment's poses with the learned potential PET-MAD (90 atoms): 1,023 s on 16 vCPUs (Intel Xeon).", "a search for a fragment's poses among spectators with the learned potential PET-MAD (139 atoms): 1,091 s on 16 vCPUs (AMD EPYC).", "r²SCAN+rVV10 single point on a slab in our DFT code, with a search for lower electronic states, 2 runs (133 to 139 atoms): 312 to 376 s each on 16 vCPUs (AMD EPYC, Intel Xeon).", "optB88-vdW single point on a slab in our DFT code, with a search for lower electronic states, 2 runs (133 to 139 atoms): 72 to 151 s each on 16 vCPUs (AMD EPYC, Intel Xeon).", "RPBE single point on a slab in our DFT code, with a search for lower electronic states, 2 runs (133 to 139 atoms): 68 to 84 s each on 16 vCPUs (Intel Xeon).", "rev-vdW-DF2 force constants of an adsorbate by finite differences in our DFT code (139 atoms): 2,402 s on 16 vCPUs (Intel Xeon)."]}